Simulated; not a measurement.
{"formula": "NaSmTe2", "space_group": "R-3m", "property": "Bader charges", "method": {"name": "r²SCAN+rVV10, with Bader's analysis of the density", "program": "our DFT code", "known_error": "In our tests on ten compounds of lanthanides with 4f in the core, our DFT code's charge on the lanthanide was 0.03 to 0.08 e higher than VASP's, and no other element's differed by more."}, "notes": ["A Bader charge is not an oxidation state: in a salt it's usually smaller, and in an alloy it also counts how the atoms share the space.", "Our own script averages the atoms' charges, and gives any maximum of the density on a bond between two like atoms of a non-metal or metalloid to those atoms.", "The values leave out spin–orbit coupling.", "The remaining notes are on the crystal's structure and ground state.", "Sm is calculated as trivalent, with its 4f electrons held in the core, so their moment and levels are left out. Its PAW file is pslibrary's, regenerated with an added f projector that was set by agreement with VASP.", "Sm's empty 4f level may really lie below the conduction band, and narrow the gap.", "The gap in r²SCAN+rVV10 is typically 20 to 30% too narrow, by our tests.", "With spin–orbit coupling a gap in r²SCAN+rVV10 is usually too narrow, so it needn't be nearer the real one than the gap without.", "The ground state's values with spin–orbit coupling are our DFT code's without it, plus the changes that VASP finds in r²SCAN, since our DFT code can't add it with our PAW files that hold 4f electrons in the core."], "caution": "The crystal's structure or ground state is in some doubt; see the notes after the results.", "structure": {"cell": {"a": 4.469, "c": 22.27}, "sites": [["Na", "3a", 0, 0, 0], ["Sm", "3b", 0, 0, 0.5], ["Te", "6c", 0, 0, 0.2467]], "relaxed_in": "r²SCAN+rVV10", "starting_structure": "a calculated one from the Materials Project"}, "values": {"mean_charges_e": {"Na": 0.86, "Sm": 1.77, "Te": -1.31}, "mean_basin_volumes_Å3": {"Na": 10.1, "Sm": 19.9, "Te": 49.2}}, "ground_state": {"method": "r²SCAN+rVV10", "program": "our DFT code", "energy_above_hull_meV_per_atom": 0, "magnetic_order_without_4f_moments": "none"}, "notes_on_the_results": {"notes": ["The remaining notes are on the crystal's structure and ground state.", "The ground state's band edges weren't searched for again with spin–orbit coupling, so its gap with that may be too wide."]}, "run_times": {"this_property": ["Our DFT code, r²SCAN+rVV10 single point with Bader charges (4 atoms, 338 k-points): 10 s on 4 vCPUs (AMD EPYC)."]}}